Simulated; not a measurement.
{"formula": "Sr3PtAu3", "space_group": "C2/m", "property": "electric field gradients and quadrupole couplings", "method": {"name": "r²SCAN", "program": "dft", "known_error": "These runs use's own PAW data, which differ from the ground state's."}, "notes": ["The gradients are for atoms at rest. Vzz is the tensor's principal value of largest size. A coupling is the size of eQVzz/h, for the isotope's tabulated quadrupole moment Q (Stone, IAEA, INDC(NDS)-0833, 2021). A site's number counts its element's sites in the structure's order.", "Spin–orbit coupling is left out, which can move the gradients at and beside Pt and Au. In our tests it moved some heavy elements' by next to nothing, and Bi's in Bi₂Se₃ by over half.", "We haven't compared a gradient at Pt with measurement, so the known error doesn't cover it."], "caution": "Some of these results are doubtful; see the notes after them.", "values": {"sites": {"Sr1": {"Vzz_1e21_V_per_m2": 4.12, "asymmetry": 0.7, "isotope": "87Sr", "quadrupole_coupling_size_MHz": 30.4, "highest_NQR_line_MHz": 4.85}, "Sr2": {"Vzz_1e21_V_per_m2": -1.63, "asymmetry": 0.79, "isotope": "87Sr", "quadrupole_coupling_size_MHz": 12.0, "highest_NQR_line_MHz": 1.9}, "Sr3": {"Vzz_1e21_V_per_m2": 2.36, "asymmetry": 0.91, "isotope": "87Sr", "quadrupole_coupling_size_MHz": 17.4, "highest_NQR_line_MHz": 2.69}, "Pt": {"Vzz_1e21_V_per_m2": 20.9, "asymmetry": 0.33}, "Au1": {"Vzz_1e21_V_per_m2": 32.1, "asymmetry": 0.21, "Vzz_axis": "at 87° to its shortest bond (to Pt)", "isotope": "197Au", "quadrupole_coupling_size_MHz": 424, "highest_NQR_line_MHz": 213}, "Au2": {"Vzz_1e21_V_per_m2": 7.97, "asymmetry": 0.83, "Vzz_axis": "along b", "isotope": "197Au", "quadrupole_coupling_size_MHz": 105, "highest_NQR_line_MHz": 58.5}, "Au3": {"Vzz_1e21_V_per_m2": -25.6, "asymmetry": 0.51, "Vzz_axis": "towards a neighbouring Pt", "isotope": "197Au", "quadrupole_coupling_size_MHz": 339, "highest_NQR_line_MHz": 177}}}, "structure": {"cell": {"a": 11.445, "b": 4.381, "c": 16.377, "beta": 110.23}, "sites": [["Sr", "4i", 0.0752, 0, 0.4046], ["Sr", "4i", 0.1001, 0, 0.9218], ["Sr", "4i", 0.2574, 0, 0.2336], ["Pt", "4i", 0.2487, 0, 0.6342], ["Au", "4i", 0.3825, 0, 0.4415], ["Au", "4i", 0.3849, 0, 0.9247], ["Au", "4i", 0.4639, 0, 0.7717]], "relaxed_in": "r²SCAN", "starting_structure": "a calculated one from the Alexandria database"}, "ground_state": {"method": "r²SCAN", "program": "dft", "energy_above_hull_meV_per_atom": 32, "magnetic_order": "none"}, "notes_on_the_results": {"notes": ["At Au2, a coarser mesh of k-points changes the gradient by 7%.", "By Löwdin's projections in the DFT code, Au1's d orbitals hold 9.70 electrons, and dxy + dx²−y² − (dxz + dyz)/2 − dz² is −0.02, with z along the axis of Vzz; Au2's d orbitals hold 9.72 electrons, and dxy + dx²−y² − (dxz + dyz)/2 − dz² is 0.00, with z along the axis of Vzz; Au3's d orbitals hold 9.71 electrons, and dxy + dx²−y² − (dxz + dyz)/2 − dz² is +0.03, with z along the axis of Vzz. These counts move charge from anions to cations, so they compare only between sites with like neighbours, and to about 0.03 electron. A positive imbalance makes Vzz more positive, but uneven p orbitals, which aren't counted, often outweigh it.", "The gradient at Pt is what is left of large parts that cancel.", "The gradient at Au1, Au2 and Au3 is less sure than the known error says. Those of linear gold(I) were 11 to 38% too small, and those of square-planar gold(III) up to 1.9 mm/s off, most of all where the measured one is near zero.", "At Sr1, Sr2, Sr3 and Pt, a coarser mesh of k-points may change the gradient by up to a quarter, or by 0.04 × 10²¹ V/m² where it is small.", "Where the asymmetry is near 1, Vzz's sign and axis say little."]}, "run_times": {"this_property": ["r²SCAN single point with electric field gradients (14 atoms, 540 k-points): 1.7 min on 16 vCPUs (Intel Xeon).", "r²SCAN single point with electric field gradients on a coarser k-mesh as a check (14 atoms, 225 k-points): 2.0 min on 4 vCPUs (Intel Xeon).", "r²SCAN single point (14 atoms, 225 k-points): 62 s on 16 vCPUs (Intel Xeon).", "Together these used 51 vCPU-minutes."]}}